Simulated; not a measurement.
{"formula": "MgIn2Sn", "space_group": "P4mm", "property": "Bader charges", "method": {"name": "r²SCAN, with Bader's analysis of the density", "program": "our DFT code", "known_error": "In our tests on over 100 crystals, our DFT code's and VASP's mean charges of an element differed by 0.01 e in the median, and by about 0.3 e at most, in perchlorates, where our DFT code's match a calculation with all the electrons."}, "notes": ["Sites are numbered by element in the order of the structure's list, and are given only where an element's atoms differ by 0.05 e or more.", "A Bader charge is not an oxidation state: in a salt it's usually smaller, and in an alloy it also counts how the atoms share the space.", "Our own script averages the atoms' charges, and gives any maximum of the density on a bond between two like atoms of a non-metal or metalloid to those atoms.", "Electrons between the atoms, as in an electride, count as an atom's unless the density has a maximum there.", "The values leave out spin–orbit coupling.", "The remaining notes are on the crystal's structure and ground state.", "r²SCAN puts grey tin, the reference for Sn, about 0.1 eV per atom too far below white tin, the metal (against the real difference in Mehl et al., arXiv:2010.07168). So a metal's formation energy can be about 0.1 eV too high for each Sn atom, as our fit to measured intermetallics also finds, with a wide scatter. That changes its energy above the hull only where elemental Sn is a competing phase."], "values": {"mean_charges_e": {"Mg": 1.42, "In": -0.3, "Sn": -0.83}, "charges_of_unlike_sites_e": {"In1": 0.1, "In2": -0.7}, "mean_basin_volumes_Å3": {"Mg": 8.2, "In": 29.0, "Sn": 33.9}}, "structure": {"cell": {"a": 3.281, "c": 9.302}, "sites": [["Mg", "1a", 0, 0, 0], ["In", "1a", 0, 0, 0.5047], ["In", "1b", 0.5, 0.5, 0.7701], ["Sn", "1b", 0.5, 0.5, 0.2285]], "relaxed_in": "r²SCAN", "starting_structure": "a calculated one from the Alexandria database"}, "ground_state": {"method": "r²SCAN", "program": "our DFT code", "energy_above_hull_meV_per_atom": 90, "magnetic_order": "none"}, "run_times": {"this_property": ["Our DFT code, r²SCAN single point with Bader charges (4 atoms, 1,960 k-points): 21 s on 4 vCPUs (AMD EPYC)."]}}